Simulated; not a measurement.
{"formula": "C26H38CuN4O8", "space_group": "P1", "property": "Bader charges", "method": {"name": "r²SCAN+rVV10, with Bader's analysis of the density", "program": "our DFT code", "known_error": "In our tests on over 100 crystals, our DFT code's and VASP's mean charges of an element differed by 0.01 e in the median, and by about 0.3 e at most, in perchlorates, where our DFT code's match a calculation with all the electrons."}, "notes": ["Sites are numbered by element in the order of the structure's list, and are given only where an element's atoms differ by 0.05 e or more.", "A Bader charge is not an oxidation state: in a salt it's usually smaller, and in an alloy it also counts how the atoms share the space.", "Our own script averages the atoms' charges, and gives any maximum of the density on a bond between two like atoms of a non-metal or metalloid to those atoms.", "The remaining notes are on the crystal's structure and ground state.", "r²SCAN binds monovalent Cu in oxides too weakly against divalent Cu and the metal, by about 0.1 eV for each Cu atom in our test against measurement. So it makes Cu₂O unstable against CuO and Cu, though the real one is stable.", "Without a U, the gap in r²SCAN+rVV10 of a compound with moments on an open d shell can be several times too narrow.", "r²SCAN+rVV10 can choose the wrong magnetic order, or give one to a crystal that really has none."], "caution": "The crystal's structure or ground state is in some doubt; see the notes after the results.", "structure": {"cell": {"a": 6.471, "b": 10.142, "c": 10.527, "alpha": 90.88, "beta": 81.61, "gamma": 87.14}, "sites": [["N", "1a", 0.0035, 0.0043, 0.0068], ["N", "1a", 0.0312, 0.1847, 0.8994], ["N", "1a", 0.5195, 0.575, 0.3411], ["N", "1a", 0.5576, 0.6292, 0.5354], ["H", "1a", 0.0734, 0.1725, 0.5178], ["H", "1a", 0.0604, 0.8319, 0.0956], ["H", "1a", 0.0988, 0.0813, 0.6558], ["H", "1a", 0.1319, 0.356, 0.8159], ["H", "1a", 0.0896, 0.9941, 0.2832], ["H", "1a", 0.0701, 0.8677, 0.7324], ["H", "1a", 0.0802, 0.6944, 0.724], ["H", "1a", 0.0913, 0.4872, 0.1029], ["H", "1a", 0.0578, 0.3247, 0.1569], ["H", "1a", 0.1514, 0.7875, 0.5827], ["H", "1a", 0.2573, 0.2178, 0.6173], ["H", "1a", 0.1424, 0.466, 0.3346], ["H", "1a", 0.2588, 0.5767, 0.4917], ["H", "1a", 0.331, 0.9515, 0.9992], ["H", "1a", 0.2935, 0.3653, 0.0602], ["H", "1a", 0.3652, 0.1856, 0.8638], ["H", "1a", 0.2797, 0.2254, 0.3102], ["H", "1a", 0.3833, 0.7901, 0.8162], ["H", "1a", 0.4224, 0.9895, 0.6849], ["H", "1a", 0.433, 0.3236, 0.3954], ["H", "1a", 0.5046, 0.8922, 0.5449], ["H", "1a", 0.4878, 0.9057, 0.1813], ["H", "1a", 0.5189, 0.2807, 0.2314], ["H", "1a", 0.5457, 0.5058, 0.1551], ["H", "1a", 0.5065, 0.0069, 0.3164], ["H", "1a", 0.5648, 0.0705, 0.1621], ["H", "1a", 0.5955, 0.2865, 0.7462], ["H", "1a", 0.6632, 0.6548, 0.7078], ["H", "1a", 0.661, 0.8947, 0.6707], ["H", "1a", 0.6841, 0.2012, 0.6002], ["H", "1a", 0.7105, 0.1225, 0.745], ["H", "1a", 0.7285, 0.1169, 0.9713], ["H", "1a", 0.808, 0.8411, 0.2691], ["H", "1a", 0.8342, 0.5985, 0.2503], ["H", "1a", 0.8853, 0.6661, 0.5003], ["H", "1a", 0.9348, 0.369, 0.6487], ["H", "1a", 0.8557, 0.0456, 0.3842], ["H", "1a", 0.9274, 0.1276, 0.2391], ["Cu", "1a", 0.5684, 0.61, 0.9574], ["C", "1a", 0.1018, 0.1808, 0.6173], ["C", "1a", 0.1592, 0.7814, 0.6858], ["C", "1a", 0.2142, 0.0219, 0.9739], ["C", "1a", 0.231, 0.135, 0.9066], ["C", "1a", 0.1714, 0.4006, 0.1377], ["C", "1a", 0.2679, 0.4306, 0.2583], ["C", "1a", 0.3024, 0.667, 0.1903], ["C", "1a", 0.3851, 0.781, 0.7123], ["C", "1a", 0.4001, 0.5308, 0.7363], ["C", "1a", 0.382, 0.3082, 0.3021], ["C", "1a", 0.4201, 0.5931, 0.4604], ["C", "1a", 0.4196, 0.5416, 0.23], ["C", "1a", 0.5007, 0.8958, 0.6493], ["C", "1a", 0.5117, 0.6499, 0.6743], ["C", "1a", 0.5789, 0.9816, 0.2182], ["C", "1a", 0.7182, 0.2178, 0.6977], ["C", "1a", 0.7269, 0.6012, 0.3387], ["C", "1a", 0.7506, 0.6353, 0.4609], ["C", "1a", 0.7866, 0.8106, 0.0081], ["C", "1a", 0.8177, 0.396, 0.9058], ["C", "1a", 0.8061, 0.9334, 0.2171], ["C", "1a", 0.8954, 0.1034, 0.9604], ["C", "1a", 0.9338, 0.2725, 0.6939], ["C", "1a", 0.9223, 0.8931, 0.0821], ["C", "1a", 0.9279, 0.0311, 0.2842], ["C", "1a", 0.9868, 0.304, 0.8293], ["O", "1a", 0.1776, 0.7267, 0.2742], ["O", "1a", 0.3321, 0.4485, 0.6678], ["O", "1a", 0.3373, 0.6984, 0.0721], ["O", "1a", 0.3789, 0.5286, 0.8585], ["O", "1a", 0.7062, 0.8561, 0.9172], ["O", "1a", 0.7098, 0.3599, 0.0049], ["O", "1a", 0.7623, 0.6953, 0.0533], ["O", "1a", 0.801, 0.5087, 0.8547]], "relaxed_in": "r²SCAN+rVV10", "starting_structure": "a measured one from the Crystallography Open Database"}, "values": {"mean_charges_e": {"N": -1.33, "H": 0.05, "Cu": 1.21, "C": 0.47, "O": -1.24}, "charges_of_unlike_sites_e": {"H1": 0.01, "H2": 0.14, "H3": -0.01, "H4": 0.15, "H5": 0.03, "H6": 0.02, "H7": 0.03, "H8": 0.03, "H9": 0.01, "H10": -0.01, "H11": 0.04, "H12": -0.01, "H13": 0.18, "H14": 0.17, "H15": 0.04, "H16": 0.14, "H17": 0.01, "H18": 0.04, "H19": 0.02, "H20": 0.01, "H21": 0.0, "H22": 0.03, "H23": 0.03, "H24": 0.09, "H25": 0.01, "H26": -0.01, "H27": 0.02, "H28": 0.08, "H29": 0.02, "H30": 0.01, "H31": 0.0, "H32": 0.18, "H33": 0.04, "H34": 0.18, "H35": 0.13, "H36": 0.03, "H37": 0.0, "H38": -0.01, "C1": -0.02, "C2": -0.04, "C3": 0.4, "C4": 0.4, "C5": -0.03, "C6": 0.07, "C7": 1.75, "C8": 0.07, "C9": 1.77, "C10": -0.02, "C11": 1.12, "C12": 0.32, "C13": -0.02, "C14": 0.32, "C15": -0.03, "C16": -0.03, "C17": 0.4, "C18": 0.39, "C19": 1.75, "C20": 1.75, "C21": 0.07, "C22": 1.1, "C23": 0.08, "C24": 0.3, "C25": -0.02, "C26": 0.3, "O1": -1.26, "O2": -1.26, "O3": -1.22, "O4": -1.22, "O5": -1.27, "O6": -1.27, "O7": -1.21, "O8": -1.21}, "mean_basin_volumes_Å3": {"N": 10.6, "H": 6.6, "Cu": 10.2, "C": 8.2, "O": 16.6}}, "ground_state": {"method": "r²SCAN+rVV10", "program": "our DFT code", "energy_above_hull_meV_per_atom": 153, "magnetic_order": "ferromagnetic", "kind_of_order_is_decided_in_this_method": false}, "notes_on_the_results": {"notes": ["The basins leave out 5% of the cell, where the density is under 0.001 electrons per bohr³.", "The remaining notes are on the crystal's structure and ground state.", "The crystal's relaxation moved far from the starting structure.", "The magnetic order is undecided, since the lowest states are too close to rank with confidence."]}, "run_times": {"this_property": ["Our DFT code, r²SCAN+rVV10 single point with Bader charges (77 atoms, 64 k-points, spin-polarised): 3.3 min on 16 vCPUs (AMD EPYC)."]}}